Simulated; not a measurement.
{"formula": "Y4CoAg", "space_group": "F-43m", "property": "plasma frequency and Fermi velocity", "method": {"name": "r²SCAN", "program": "The DFT code and BoltzTraP2 26.3.1", "known_error": "In our tests on 28 metals, its plasma frequencies missed the measured ones by 13% in the median and were mostly too high, most of all in the magnets Fe and FeSn, at 1.7 and 2.6 times the measured."}, "notes": ["BoltzTraP2 interpolated the bands from 249 irreducible k-points. The sums over the Fermi surface are at 300 K, without spin–orbit coupling. The plasma frequency is Drude's, unscreened. All electrons are taken to have one mean free path λ, which isn't calculated. Correlations that make electrons heavier are left out.", "The remaining notes are on the crystal's structure and ground state.", "r²SCAN puts the magnetic metals Cr, Fe and Co too low in energy beside many of their compounds, so one that has been made can seem unstable, most of all where that element is among its competing phases."], "values": {"plasma_frequency_eV": 1.05, "rms_fermi_velocity_1e5_m_per_s": 1.09, "resistivity_times_mean_free_path_1e-16_ohm_m2": 55.4}, "structure": {"cell": {"a": 13.33}, "sites": [["Y", "16e", 0.0982, 0.0982, 0.0982], ["Y", "24f", 0.312, 0, 0], ["Y", "24g", 0.5617, 0.25, 0.25], ["Co", "16e", 0.891, 0.891, 0.891], ["Ag", "16e", 0.3302, 0.3302, 0.3302]], "relaxed_in": "r²SCAN", "starting_structure": "a calculated one from the Alexandria database"}, "ground_state": {"method": "r²SCAN", "program": "dft", "energy_above_hull_meV_per_atom": 21, "magnetic_order": "none"}, "notes_on_the_results": {"notes": ["On their own k-mesh, these sums have 0.88 states per eV and atom at the Fermi level."]}, "run_times": {"this_property": ["r²SCAN single point with band energies, 9 runs (24 atoms, 5×5×5 k-mesh): from 12 s (bands at 20 k-points) to 99 s (bands at 320 k-points) on 16 vCPUs, summing to 10 min.", "BoltzTraP2, band interpolation and Boltzmann transport, 5 runs (24 atoms, 13 bands): from 5 s (45 irreducible k-points) to 11 s (249 irreducible k-points) on 4 vCPUs (AMD EPYC), summing to 36 s.", "Together these used 2.8 vCPU-hours."]}}